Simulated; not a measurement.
{"formula": "HfTa4Mo5", "space_group": "P4/mmm", "property": "Bader charges", "method": {"name": "r²SCAN, with Bader's analysis of the density", "program": "our DFT code", "known_error": "In our tests on over 100 crystals, our DFT code's and VASP's mean charges of an element differed by 0.01 e in the median, and by about 0.3 e at most, in perchlorates, where our DFT code's match a calculation with all the electrons."}, "notes": ["Sites are numbered by element in the order of the structure's list, and are given only where an element's atoms differ by 0.05 e or more.", "A Bader charge is not an oxidation state: in a salt it's usually smaller, and in an alloy it also counts how the atoms share the space.", "Our own script averages the atoms' charges, and gives any maximum of the density on a bond between two like atoms of a non-metal or metalloid to those atoms.", "Electrons between the atoms, as in an electride, count as an atom's unless the density has a maximum there.", "The values leave out spin–orbit coupling."], "values": {"mean_charges_e": {"Hf": 1.06, "Ta": 0.55, "Mo": -0.65}, "charges_of_unlike_sites_e": {"Mo1": -0.56, "Mo2": -0.81, "Mo3": -0.54}, "mean_basin_volumes_Å3": {"Hf": 14.6, "Ta": 15.6, "Mo": 18.5}}, "structure": {"cell": {"a": 3.228, "c": 16.241}, "sites": [["Hf", "1a", 0, 0, 0], ["Ta", "2g", 0, 0, 0.2031], ["Ta", "2g", 0, 0, 0.4014], ["Mo", "1d", 0.5, 0.5, 0.5], ["Mo", "2h", 0.5, 0.5, 0.107], ["Mo", "2h", 0.5, 0.5, 0.3026]], "relaxed_in": "r²SCAN", "starting_structure": "a calculated one from the Alexandria database"}, "ground_state": {"method": "r²SCAN", "program": "our DFT code", "energy_above_hull_meV_per_atom": 41, "magnetic_order": "none"}, "run_times": {"this_property": ["Our DFT code, r²SCAN single point with Bader charges (10 atoms, 484 k-points): 39 s on 4 vCPUs (AMD EPYC)."]}}